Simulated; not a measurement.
{"formula": "Mg5Ga2", "space_group": "Ibam", "property": "a calculation that gave no result", "of": {"calculation": "a search for hops in a learned potential", "settings": {"ion": "Mg", "by": "vacancy"}}, "method": {"name": "a search for hops in a learned potential, for the crystal as relaxed in r²SCAN", "program": "UPET 0.3.1, and the DFT code"}, "structure": {"cell": {"a": 6.926, "b": 13.586, "c": 5.996}, "sites": [["Mg", "4a", 0, 0, 0.25], ["Mg", "8g", 0, 0.2324, 0.25], ["Mg", "8j", 0.1547, 0.416, 0], ["Ga", "8j", 0.2363, 0.6222, 0]], "relaxed_in": "r²SCAN", "starting_structure": "a measured one from the Crystallography Open Database"}, "ground_state": {"method": "r²SCAN", "program": "dft", "energy_above_hull_meV_per_atom": 0, "magnetic_order": "none"}, "notes_on_the_results": {"notes": ["No barrier is given for Mg by vacancies in all three directions, since the lowest path that was found between Mg's own sites needs a hop of 3.16 Å, while Ga's lie 2.76 Å from them, so that a cycle of jumps through those, which isn't tried, may be lower. So DFT had no sound path to calculate. The search ran in the learned potential PET-MAD, in a supercell of 56 atoms that repeats every 9.2 Å, with the crystal's lattice held. The vacancy and its saddles were then relaxed again in a cell of 224 atoms (18.1 Å), whose energies are given. The vacancy is lowest at Mg1. It is 0.14 eV higher at Mg3 and 0.27 eV higher at Mg2. Energies are counted from the vacancy's lowest form. The vacancy's lowest hops are one from Mg3 to Mg3, of 3.13 Å along ⟨210⟩, with its saddle at 0.28 eV; one from Mg1 to Mg3, of 3.04 Å, at 0.44 eV; one from Mg1 to Mg2, of 3.16 Å along b, at 0.49 eV; one from Mg2 to Mg2, of 3.00 Å along c, at 0.52 eV; one from Mg3 to Mg3, of 3.69 Å in the ac plane, at 0.53 eV. Of 11 candidate hops, 9 were followed to a saddle. As the potential relaxes them, without DFT, the hops that it followed to a saddle cross the crystal in all three directions at 0.54 eV, which fails a check and may be far off. That figure doesn't count as a value. Every barrier, place, length and energy here, but the perfect crystal's, comes from structures that the learned potential relaxed and DFT didn't. Within one search, any second potential only recalculates the energies, with no atom moved, and its figures aren't given here."]}, "run_times": {"this_calculation": ["The learned potential PET-MAD, relaxations and nudged elastic bands for a vacancy's hops, then single points of the smaller cell in PET-OMat (55 atoms, at least 9 paths, minima and saddles relaxed again with 223 atoms): 4.0 min on 16 vCPUs (AMD EPYC)."]}}